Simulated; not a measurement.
{"material": "amorphous Ga₄₇In₃₁Zn₂₂ oxide", "family": "amorphous oxide semiconductors", "design": {"base": "Ga", "second": "Zn", "second_percent": 22, "third": "In", "third_percent": 31, "fourth": null, "fourth_percent": 0}, "nominal_atomic_percent": {"Ga": 19.67, "In": 12.97, "O": 58.16, "Zn": 9.21}, "method": "The learned potential PET-MAD-S 1.6 cooled 6 melts of about 98 atoms (starting temperature 3200 to 3400 K) at 70 to 76 K/ps, with its pressure corrected to DFT's, to 45% of their starting temperature, and then to 300 K in a few ps. r²SCAN+rVV10 then relaxed each glass's atoms and volume at 0 K. Springs kept the hot anions from pairing. So fast a quench leaves more disorder than a real glass has, and the composition may really crystallise or unmix. VASP then calculated the cells in r²SCAN+rVV10 at one k-point, without spin. A cell counts as relaxed if no force is over 0.15 eV/Å. A learned potential proposes how the ions follow a strain or a field, and directions in which it slides are pinned. That can leave one cell's modulus a fifth too high. The moduli are Voigt's averages, an upper bound. Neighbours are counted within 1.32 times the cation's usual distance to its three nearest anions, and their means are over the cations. The mean bond length averages each kind of bond's median. The formation energy is from the elements' crystals and molecules, whose runs had their own cutoff and k-meshes, with no correction. The electrons' responses are plain r²SCAN's. ε∞ is from our DFT code, by perturbation theory on a 3×3×3 mesh, with the cells as VASP had relaxed them. The ions' part of κ is VASP's, with Born charges from a finite field at one k-point. The spectrum is VASP's, of independent electrons on a 3×3×3 mesh, with the empty bands raised by HSE06's shift. Tauc's line is fitted where α is 30,000 to 200,000 per cm, and no gap is given where it ends well below the cells' lowest transitions. The index is at 633 nm, from our DFT code's ε∞, with that spectrum's dispersion.", "check_against_measurements": {"summary": "Against measurements on dense films and bulk glasses of oxides and oxynitrides, this method's mean error, and its root-mean-square error in a change, were: density 1% low and 5% (45 cases); Young's modulus 18% low and 21% (29 cases); index 1% high and 3% (34 cases); dielectric constant κ 3% low and 37% (76 cases); Tauc gap 13% low and 23% (31 cases, and 1 with no value). Over amorphous materials of all sorts, they were 1% high and 2% for 50 bond lengths, and 1% high and 13% for 53 coordination numbers. No formation energy or thermal conductivity was compared. Those cases had ε∞ from VASP's finite field at one k-point, so the index and κ with our DFT code's ε∞ haven't been compared with measurements.", "properties": {"density": {"bar": "met", "least_change_taken_as_resolved": "12%"}, "Young's modulus": {"bar": "missed, with an error in a change of 21% (23% among films), against a bar of 11% and 64% for predicting no change", "least_change_taken_as_resolved": "26%"}, "refractive index": {"bar": "missed, with an error in a change of 4.1% among films, against a bar of 3.5% and 19% for predicting no change", "least_change_taken_as_resolved": "7%"}, "dielectric constant κ": {"bar": "missed, with an error in a change of 37% (45% among films), against a bar of 15% and 90% for predicting no change", "least_change_taken_as_resolved": "57%"}, "mean bond length": {"bar": "missed, with an error in a change of 2.7% among films, against a bar of 2% and 22% for predicting no change", "least_change_taken_as_resolved": "4%"}, "mean coordination number": {"bar": "missed, with an error in a change of 13% (15% among films), against a bar of 10% and 69% for predicting no change", "least_change_taken_as_resolved": "17%"}}}, "density_g_per_cm3": {"mean": 5.814, "standard_error": 0.061, "cells": 6}, "youngs_modulus_gpa": {"mean": 100.091, "standard_error": 4.281, "cells": 6}, "refractive_index": {"mean": 2.039, "standard_error": 0.012, "cells": 4}, "static_dielectric_constant": {"mean": 13.287, "standard_error": 0.537, "cells": 4}, "mean_coordination": {"mean": 4.785, "standard_error": 0.052, "cells": 6}, "mean_bond_length_angstrom": {"mean": 2.003, "standard_error": 0.005, "cells": 6}, "formation_energy_ev_per_atom": {"mean": -1.844, "standard_error": 0.01, "cells": 6}, "reuss_lower_bound_on_youngs_modulus_gpa": 84.373, "neighbours": {"Ga": {"O": {"number": 4.517, "median_distance_angstrom": 1.889}}, "In": {"O": {"number": 5.526, "median_distance_angstrom": 2.15}}, "O": {"Ga": {"number": 1.532, "median_distance_angstrom": 1.889}, "In": {"number": 1.228, "median_distance_angstrom": 2.15}, "Zn": {"number": 0.681, "median_distance_angstrom": 1.995}}, "Zn": {"O": {"number": 4.315, "median_distance_angstrom": 1.995}}}, "notes_on_the_results": {"remarks": ["HSE06's highest filled and lowest empty levels at Γ, which may be a defect's, lie 2.63, 2.68, 2.84, 2.63 eV apart in the cells. It puts the six levels on each side of the gap 1.20 eV further apart, on average, than r²SCAN does.", "No Tauc gap is given, since the fitted line ends below the cells' lowest transitions.", "The cells' own indices are 2.068, 2.019, 2.018, 2.051, and those cells' mean density is 5.875 g/cm³."]}, "run_times": ["r²SCAN response to a field in our DFT code, 4 runs (98 atoms): 26 to 30 s each on one H100."]}